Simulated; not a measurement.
{"material": "TaAl₃ on InAlP₂(110)", "family": "metallic compounds on III–V and II–VI semiconductors", "design": {"semiconductor": "InAlP2", "face": "(110)", "contact": "TaAl3"}, "name": "TaAl₃ on InAlP₂(110)", "semiconductor": "InAlP2", "semiconductor_face": "(110)", "contact": "TaAl3", "contact_structure": "relaxed from COD 4312726", "contact_space_group": "I4/mmm", "spin": "none, so any magnetic order is left out", "terminating_element": null, "segregated_element": null, "method": "Periodic cells of alternating semiconductor and contact, each with two interfaces and its own orientation of the contact, which takes the strain. The learned potential PET-MAD chose each cell's endings and arrangement. Our DFT code then relaxed all but the semiconductor's middle in r²SCAN (PAW, 480 eV). A barrier joins r²SCAN's Fermi level to the bulk's HSE06 band edges through the electrostatic potential in that middle, with spin–orbit coupling in the valence edge. It and the interface energy are means of the cell's two interfaces. The interface energy is against the bulk semiconductor and the strained contact, whose strain energy is the learned potential's, at the chemical potentials given, which are in the middle of any range that is left free, and against the pure element for any added atoms. That with no reservoir has each cell at the potentials that favour it least, of those that the two crystals allow with the difference between the two mixed elements held as given. A relaxation has settled once its forces are under 0.12 eV/Å and the next step promises under 0.03 eV, or once they are under 0.35 eV/Å and two steps have gained under 0.03 eV.", "check_against_measurements": {"summary": "This method failed its comparison with measurements on such contacts. Against 47 published barriers of cleanly laid contacts on III–V crystals, nearly all pure metals and two on an antimony-covered face, it was 0.30 eV off (root mean square), and 0.19 eV too low on average. The difference between two contacts on one crystal was 0.22 eV off, which is worse than the 0.17 eV of predicting none, though the difference between two semiconductors under one metal did beat that. These compounds, the ordered alloys and interface energies are unchecked. So these values are this method's, and aren't known to be a real contact's.", "properties": {}}, "notes": ["every interface is clean and at 0 K; the search lets the outer 3 to 4 Å of each crystal mix, which for a reactive metal can take up most or all of the contact, as that may be only 11 Å thick", "the search is short and can miss the lowest arrangement, and the barriers have no image lowering or band bending", "the k-mesh is shifted to leave out the zone's centre, so states at a band's very edge aren't sampled; a negative barrier means that the Fermi level lies in the band, and its size is rough", "VASP supplied the band edges' small steps from the k-mesh to the true extrema, and the spin–orbit shift", "the two mixed elements' chemical potentials differ as the energies of formation of InP and AlP do, or as nearly as the contact allows", "InAlP₂ is an ordered crystal, which stands for the alloy with equal parts"], "electron_barrier_eV": 0.82, "hole_barrier_eV": 1.42, "hse06_band_gap_eV": 2.23, "interface_energy_J_per_m2": 1.21, "interface_energy_with_no_reservoir_J_per_m2": 1.21, "values_are": "means over the cells", "cells_without_a_result": 0, "barrier_standard_error_eV": 0.08, "barrier_standard_error_is": "from the 0.14 eV by which such a contact's cells usually scatter", "chemical_potentials_against_the_elements_eV": {"In": 0.0, "Al": -0.49, "P": -0.85, "Ta": 0.0}, "cells": [{"contact_face": "(110)", "contact_strains_percent": [4.9, -5.7], "area_angstrom2": 45.7, "formula": "Al42In10P26Ta14", "electron_barrier_eV": 0.76, "hole_barrier_eV": 1.48, "interface_energy_J_per_m2": 0.78, "k_mesh": [6, 4, 1], "largest_force_eV_per_angstrom": 0.068, "relaxation_settled": true, "thickest_mixed_layer_angstrom": 0.0, "contact_atoms": 44, "contact_atoms_over_3.6_angstrom_from_the_semiconductors": 32, "structure_from_the_learned_potential": {"lattice_angstrom": [[0.0, 5.692, 0.0], [-8.024, 0.0, 0.0], [4.0, -0.017, 38.654]], "species": ["Al", "Al", "Ta", "Ta", "Al", "Al", "Al", "Al", "Ta", "Ta", "Al", "Ta", "P", "P", "P", "P", "Al", "Al", "In", "In", "P", "P", "Al", "P", "Al", "P", "In", "In", "P", "P", "Al", "P", "Al", "P", "In", "In", "P", "P", "Al", "P", "Al", "P", "In", "In", "P", "P", "Al", "P", "Al", "P", "P", "P", "In", "In", "Al", "Al", "P", "P", "P", "P", "Ta", "Al", "Ta", "Ta", "Al", "Al", "Al", "Al", "Ta", "Ta", "Al", "Al", "Al", "Al", "Al", "Al", "Ta", "Ta", "Al", "Al", "Al", "Al", "Al", "Al", "Ta", "Ta", "Al", "Al", "Al", "Al", "Al", "Al"], "cartesian_positions_angstrom": [[-1.997, 5.603, -15.249], [-6.008, 2.741, -15.237], [-2.003, 2.76, -15.272], [-6.015, 5.61, -15.225], [-3.999, 4.177, -13.972], [-0.006, 4.176, -13.973], [-3.97, 1.303, -13.867], [-0.034, 1.305, -13.867], [-6.014, 2.773, -12.536], [-2.004, 5.528, -12.492], [-6.016, 5.591, -12.449], [-2.001, 2.682, -12.386], [-3.967, 4.026, -11.525], [-0.034, 4.026, -11.525], [-6.014, 1.345, -10.305], [-2.002, 1.32, -10.215], [-8.025, 5.755, -9.908], [-4.003, 5.755, -9.909], [-6.012, 2.798, -8.098], [-2.002, 2.837, -8.058], [-4.016, 4.378, -7.986], [-8.008, 4.377, -7.986], [-4.012, 0.0, -6.018], [-6.018, 1.294, -6.018], [-8.024, 0.0, -6.018], [-2.006, 1.294, -6.018], [-6.018, 2.846, -4.012], [-2.006, 2.846, -4.012], [-4.012, 4.398, -4.012], [-8.024, 4.398, -4.012], [-4.012, 0.0, -2.006], [-6.018, 1.294, -2.006], [-8.024, 0.0, -2.006], [-2.006, 1.294, -2.006], [-6.018, 2.846, 0.0], [-2.006, 2.846, 0.0], [-4.012, 4.398, 0.0], [-8.024, 4.398, 0.0], [-4.012, 0.0, 2.006], [-6.018, 1.294, 2.006], [-8.024, 0.0, 2.006], [-2.006, 1.294, 2.006], [-6.018, 2.846, 4.012], [-2.006, 2.846, 4.012], [-4.012, 4.398, 4.012], [-8.024, 4.398, 4.012], [-4.012, 0.0, 6.018], [-6.018, 1.294, 6.018], [-8.024, 0.0, 6.018], [-2.006, 1.294, 6.018], [-8.017, 4.371, 7.982], [-4.025, 4.372, 7.983], [-2.01, 2.831, 8.06], [-6.021, 2.793, 8.099], [-8.032, 5.744, 9.906], [-4.016, 5.747, 9.907], [-2.012, 1.303, 10.21], [-6.025, 1.337, 10.301], [-0.044, 4.012, 11.519], [-3.981, 4.014, 11.52], [-2.01, 2.665, 12.379], [-6.029, 5.58, 12.445], [-2.015, 5.519, 12.489], [-6.025, 2.761, 12.535], [-3.984, 1.286, 13.86], [-0.043, 1.287, 13.86], [-4.007, 4.162, 13.968], [-0.018, 4.161, 13.969], [-6.028, 5.593, 15.22], [-2.014, 2.742, 15.267], [-6.019, 2.726, 15.235], [-2.008, 5.586, 15.244], [-8.029, 4.165, 16.636], [-4.018, 1.317, 16.597], [-8.032, 1.315, 16.598], [-4.021, 4.163, 16.637], [-2.015, 5.589, 17.966], [-6.026, 2.738, 17.953], [-6.019, 5.588, 17.958], [-2.007, 2.735, 17.978], [-8.031, 1.316, 19.323], [-4.019, 4.168, 19.324], [-8.032, 4.167, 19.324], [-4.02, 1.316, 19.324], [-2.015, 2.738, 20.696], [-6.027, 5.59, 20.682], [-6.019, 2.736, 20.671], [-2.008, 5.588, 20.693], [-8.033, 4.163, 22.011], [-4.02, 1.317, 22.049], [-8.032, 1.317, 22.05], [-4.019, 4.164, 22.012]]}, "structure_relaxed_in_r2scan": {"lattice_angstrom": [[0.0, 5.692, 0.0], [-8.024, 0.0, 0.0], [4.002, -0.025, 38.857]], "species": ["Al", "Al", "Ta", "Ta", "Al", "Al", "Al", "Al", "Ta", "Ta", "Al", "Ta", "P", "P", "P", "P", "Al", "Al", "In", "In", "P", "P", "Al", "P", "Al", "P", "In", "In", "P", "P", "Al", "P", "Al", "P", "In", "In", "P", "P", "Al", "P", "Al", "P", "In", "In", "P", "P", "Al", "P", "Al", "P", "P", "P", "In", "In", "Al", "Al", "P", "P", "P", "P", "Ta", "Al", "Ta", "Ta", "Al", "Al", "Al", "Al", "Ta", "Ta", "Al", "Al", "Al", "Al", "Al", "Al", "Ta", "Ta", "Al", "Al", "Al", "Al", "Al", "Al", "Ta", "Ta", "Al", "Al", "Al", "Al", "Al", "Al"], "cartesian_positions_angstrom": [[-2.003, 5.642, -15.323], [-6.015, 2.753, -15.318], [-2.003, 2.803, -15.334], [-6.015, 5.609, -15.318], [-4.007, 4.17, -14.056], [0.0, 4.17, -14.056], [-3.959, 1.278, -13.97], [-0.048, 1.279, -13.969], [-6.015, 2.718, -12.566], [-2.003, 5.423, -12.56], [-6.015, 5.565, -12.575], [-2.004, 2.649, -12.489], [-4.02, 4.078, -11.577], [0.012, 4.078, -11.577], [-6.016, 1.349, -10.305], [-2.004, 1.266, -10.232], [-8.002, 5.719, -9.895], [-4.03, 5.719, -9.895], [-6.017, 2.79, -8.108], [-2.005, 2.808, -8.098], [-4.02, 4.361, -7.963], [-8.014, 4.361, -7.963], [-4.012, 0.0, -6.018], [-6.018, 1.294, -6.018], [-8.024, 0.0, -6.018], [-2.006, 1.294, -6.018], [-6.018, 2.846, -4.012], [-2.006, 2.846, -4.012], [-4.012, 4.398, -4.012], [-8.024, 4.398, -4.012], [-4.012, 0.0, -2.006], [-6.018, 1.294, -2.006], [-8.024, 0.0, -2.006], [-2.006, 1.294, -2.006], [-6.018, 2.846, 0.0], [-2.006, 2.846, 0.0], [-4.012, 4.398, 0.0], [-8.024, 4.398, 0.0], [-4.012, 0.0, 2.006], [-6.018, 1.294, 2.006], [-8.024, 0.0, 2.006], [-2.006, 1.294, 2.006], [-6.018, 2.846, 4.012], [-2.006, 2.846, 4.012], [-4.012, 4.398, 4.012], [-8.024, 4.398, 4.012], [-4.012, 0.0, 6.018], [-6.018, 1.294, 6.018], [-8.024, 0.0, 6.018], [-2.006, 1.294, 6.018], [-8.017, 4.354, 7.955], [-4.023, 4.354, 7.955], [-2.008, 2.804, 8.095], [-6.02, 2.786, 8.105], [-8.008, 5.708, 9.886], [-4.036, 5.708, 9.887], [-2.011, 1.253, 10.219], [-6.023, 1.336, 10.294], [0.004, 4.061, 11.559], [-4.029, 4.06, 11.56], [-2.013, 2.632, 12.472], [-6.025, 5.548, 12.558], [-2.012, 5.407, 12.541], [-6.024, 2.702, 12.551], [-3.968, 1.26, 13.949], [-0.058, 1.26, 13.95], [-4.016, 4.152, 14.036], [-0.009, 4.152, 14.036], [-6.025, 5.59, 15.297], [-2.013, 2.783, 15.313], [-6.024, 2.734, 15.298], [-2.013, 5.622, 15.302], [-8.037, 4.169, 16.718], [-4.012, 1.346, 16.686], [-8.037, 1.346, 16.686], [-4.013, 4.169, 16.718], [-2.013, 5.608, 18.056], [-6.025, 2.76, 18.038], [-6.025, 5.604, 18.044], [-2.013, 2.755, 18.062], [-8.031, 1.332, 19.416], [-4.019, 4.18, 19.417], [-8.031, 4.18, 19.417], [-4.019, 1.332, 19.416], [-2.013, 2.758, 20.796], [-6.025, 5.606, 20.778], [-6.025, 2.754, 20.772], [-2.013, 5.602, 20.79], [-8.025, 4.166, 22.117], [-4.026, 1.343, 22.148], [-8.024, 1.343, 22.148], [-4.025, 4.166, 22.117]]}}, {"contact_face": "(001)", "contact_strains_percent": [4.6, -1.1], "area_angstrom2": 91.3, "formula": "Al92In28P60Ta24", "electron_barrier_eV": 0.82, "hole_barrier_eV": 1.41, "interface_energy_J_per_m2": 1.45, "k_mesh": [4, 2, 1], "largest_force_eV_per_angstrom": 0.096, "relaxation_settled": true, "thickest_mixed_layer_angstrom": 0.0, "contact_atoms": 84, "contact_atoms_over_3.6_angstrom_from_the_semiconductors": 60, "structure_from_the_learned_potential": {"lattice_angstrom": [[8.024, 0.0, 0.0], [0.0, 11.384, 0.0], [-2.044, 5.671, 44.916]], "species": ["Al", "Al", "Al", "Al", "Al", "Al", "Al", "Al", "Al", "Al", "Al", "Al", "Al", "Al", "Ta", "Ta", "Al", "Al", "Ta", "Ta", "Ta", "Ta", "Al", "Al", "P", "P", "P", "P", "Al", "Al", "Al", "Al", "In", "In", "In", "In", "P", "P", "P", "P", "P", "P", "P", "P", "Al", "Al", "Al", "Al", "In", "In", "In", "In", "P", "P", "P", "P", "Al", "P", "Al", "P", "Al", "P", "Al", "P", "In", "In", "In", "In", "P", "P", "P", "P", "Al", "P", "Al", "P", "Al", "P", "Al", "P", "In", "In", "In", "In", "P", "P", "P", "P", "Al", "P", "Al", "P", "Al", "P", "Al", "P", "In", "In", "In", "In", "P", "P", "P", "P", "Al", "P", "Al", "P", "Al", "P", "Al", "P", "P", "P", "P", "P", "In", "In", "In", "In", "Al", "Al", "Al", "Al", "P", "P", "P", "P", "P", "P", "P", "P", "In", "In", "In", "In", "Al", "Al", "Al", "Al", "P", "P", "P", "P", "Al", "Al", "Ta", "Ta", "Al", "Ta", "Ta", "Al", "Ta", "Ta", "Al", "Al", "Al", "Al", "Al", "Al", "Al", "Al", "Al", "Al", "Al", "Al", "Al", "Al", "Ta", "Ta", "Ta", "Ta", "Ta", "Ta", "Al", "Al", "Al", "Al", "Al", "Al", "Al", "Al", "Al", "Al", "Al", "Al", "Al", "Al", "Al", "Al", "Al", "Al", "Ta", "Ta", "Ta", "Ta", "Ta", "Ta", "Al", "Al", "Al", "Al", "Al", "Al"], "cartesian_positions_angstrom": [[1.197, 9.17, -18.272], [5.208, 9.17, -18.272], [3.182, 7.25, -18.259], [7.194, 7.25, -18.259], [7.232, 11.062, -18.242], [3.22, 11.062, -18.242], [1.173, 5.321, -18.22], [5.185, 5.321, -18.22], [1.215, 1.579, -18.214], [5.227, 1.579, -18.214], [3.2, 3.452, -18.172], [7.212, 3.452, -18.172], [5.18, 7.307, -16.225], [1.168, 7.307, -16.225], [7.211, 9.124, -16.154], [3.2, 9.124, -16.154], [5.251, 10.967, -16.103], [1.239, 10.967, -16.103], [3.122, 5.418, -16.106], [7.134, 5.418, -16.106], [3.277, 1.547, -16.098], [7.288, 1.547, -16.098], [5.209, 3.48, -15.819], [1.197, 3.48, -15.819], [3.091, 7.331, -14.306], [7.103, 7.331, -14.306], [1.442, 1.441, -14.212], [5.453, 1.441, -14.212], [7.316, 10.938, -14.11], [3.305, 10.938, -14.11], [4.865, 5.605, -13.948], [0.853, 5.605, -13.948], [1.88, 8.428, -12.143], [5.892, 8.427, -12.143], [2.079, 2.842, -12.092], [6.091, 2.842, -12.092], [7.895, 10.057, -11.989], [3.884, 10.057, -11.989], [4.125, 4.428, -11.987], [0.113, 4.428, -11.987], [2.026, 1.284, -10.077], [6.039, 1.284, -10.077], [6.017, 6.966, -10.046], [2.005, 6.967, -10.046], [0.005, 11.374, -10.02], [4.016, 11.374, -10.02], [0.015, 5.684, -9.978], [4.026, 5.683, -9.978], [1.995, 2.829, -8.037], [6.007, 2.828, -8.037], [2.022, 8.538, -8.035], [6.034, 8.538, -8.035], [0.019, 10.092, -8.02], [4.031, 10.092, -8.02], [4.0, 4.378, -8.002], [8.012, 4.378, -8.002], [0.0, 0.0, -6.018], [6.018, 6.986, -6.018], [0.0, 5.692, -6.018], [6.018, 1.294, -6.018], [4.012, 0.0, -6.018], [2.006, 6.986, -6.018], [4.012, 5.692, -6.018], [2.006, 1.294, -6.018], [6.018, 8.538, -4.012], [6.018, 2.846, -4.012], [2.006, 8.538, -4.012], [2.006, 2.846, -4.012], [0.0, 10.09, -4.012], [0.0, 4.398, -4.012], [4.012, 10.09, -4.012], [4.012, 4.398, -4.012], [0.0, 0.0, -2.006], [6.018, 6.986, -2.006], [0.0, 5.692, -2.006], [6.018, 1.294, -2.006], [4.012, 0.0, -2.006], [2.006, 6.986, -2.006], [4.012, 5.692, -2.006], [2.006, 1.294, -2.006], [6.018, 8.538, 0.0], [6.018, 2.846, 0.0], [2.006, 8.538, 0.0], [2.006, 2.846, 0.0], [0.0, 10.09, 0.0], [0.0, 4.398, 0.0], [4.012, 10.09, 0.0], [4.012, 4.398, 0.0], [0.0, 0.0, 2.006], [6.018, 6.986, 2.006], [0.0, 5.692, 2.006], [6.018, 1.294, 2.006], [4.012, 0.0, 2.006], [2.006, 6.986, 2.006], [4.012, 5.692, 2.006], [2.006, 1.294, 2.006], [6.018, 8.538, 4.012], [6.018, 2.846, 4.012], [2.006, 8.538, 4.012], [2.006, 2.846, 4.012], [0.0, 10.09, 4.012], [0.0, 4.398, 4.012], [4.012, 10.09, 4.012], [4.012, 4.398, 4.012], [0.0, 0.0, 6.018], [6.018, 6.986, 6.018], [0.0, 5.692, 6.018], [6.018, 1.294, 6.018], [4.012, 0.0, 6.018], [2.006, 6.986, 6.018], [4.012, 5.692, 6.018], [2.006, 1.294, 6.018], [8.004, 4.375, 8.001], [3.992, 4.374, 8.001], [4.022, 10.089, 8.02], [0.011, 10.089, 8.02], [2.014, 8.535, 8.038], [6.026, 8.535, 8.037], [1.987, 2.825, 8.04], [5.999, 2.825, 8.04], [-0.001, 5.675, 9.978], [4.011, 5.676, 9.978], [-0.009, 11.368, 10.02], [4.003, 11.367, 10.02], [6.002, 6.958, 10.044], [1.989, 6.958, 10.044], [2.013, 1.277, 10.077], [6.025, 1.277, 10.077], [0.096, 4.417, 11.984], [4.107, 4.417, 11.984], [7.876, 10.042, 11.984], [3.864, 10.042, 11.985], [2.06, 2.829, 12.096], [6.072, 2.829, 12.096], [1.862, 8.415, 12.14], [5.874, 8.415, 12.14], [0.844, 5.59, 13.947], [4.855, 5.59, 13.947], [7.291, 10.929, 14.101], [3.279, 10.929, 14.101], [1.4, 1.418, 14.209], [5.412, 1.418, 14.209], [3.07, 7.308, 14.295], [7.082, 7.308, 14.295], [5.178, 3.463, 15.81], [1.166, 3.463, 15.81], [7.257, 1.529, 16.089], [3.245, 1.529, 16.089], [5.222, 10.947, 16.099], [3.091, 5.399, 16.099], [7.103, 5.399, 16.099], [1.211, 10.947, 16.099], [7.182, 9.106, 16.142], [3.17, 9.106, 16.142], [1.139, 7.291, 16.229], [5.151, 7.291, 16.229], [7.178, 3.432, 18.161], [3.166, 3.432, 18.161], [5.196, 1.563, 18.202], [1.184, 1.563, 18.202], [1.141, 5.3, 18.209], [5.153, 5.3, 18.209], [3.186, 11.044, 18.229], [7.198, 11.044, 18.229], [7.161, 7.232, 18.248], [3.149, 7.232, 18.248], [5.178, 9.155, 18.262], [1.166, 9.155, 18.262], [5.171, 7.232, 20.346], [5.176, 3.438, 20.33], [5.181, 11.042, 20.348], [1.159, 7.232, 20.346], [1.165, 3.438, 20.33], [1.17, 11.042, 20.348], [7.179, 5.326, 20.323], [7.187, 1.552, 20.319], [7.183, 9.138, 20.362], [3.167, 5.326, 20.323], [3.175, 1.552, 20.319], [3.171, 9.138, 20.362], [5.173, 5.341, 22.44], [5.174, 1.539, 22.446], [5.174, 9.13, 22.453], [1.162, 5.341, 22.44], [1.162, 1.539, 22.446], [1.162, 9.13, 22.453], [7.181, 7.232, 22.458], [7.181, 3.44, 22.451], [7.181, 11.034, 22.464], [3.17, 7.232, 22.458], [3.169, 3.44, 22.451], [3.169, 11.034, 22.464], [3.168, 9.129, 24.578], [3.172, 5.348, 24.559], [3.163, 1.539, 24.562], [7.18, 9.129, 24.578], [7.184, 5.348, 24.559], [7.175, 1.539, 24.562], [5.178, 7.243, 24.592], [5.174, 3.445, 24.547], [5.171, 11.017, 24.588], [1.167, 7.243, 24.592], [1.162, 3.445, 24.547], [1.159, 11.017, 24.588]]}, "structure_relaxed_in_r2scan": {"lattice_angstrom": [[8.024, 0.0, 0.0], [0.0, 11.384, 0.0], [-2.025, 5.669, 44.875]], "species": ["Al", "Al", "Al", "Al", "Al", "Al", "Al", "Al", "Al", "Al", "Al", "Al", "Al", "Al", "Ta", "Ta", "Al", "Al", "Ta", "Ta", "Ta", "Ta", "Al", "Al", "P", "P", "P", "P", "Al", "Al", "Al", "Al", "In", "In", "In", "In", "P", "P", "P", "P", "P", "P", "P", "P", "Al", "Al", "Al", "Al", "In", "In", "In", "In", "P", "P", "P", "P", "Al", "P", "Al", "P", "Al", "P", "Al", "P", "In", "In", "In", "In", "P", "P", "P", "P", "Al", "P", "Al", "P", "Al", "P", "Al", "P", "In", "In", "In", "In", "P", "P", "P", "P", "Al", "P", "Al", "P", "Al", "P", "Al", "P", "In", "In", "In", "In", "P", "P", "P", "P", "Al", "P", "Al", "P", "Al", "P", "Al", "P", "P", "P", "P", "P", "In", "In", "In", "In", "Al", "Al", "Al", "Al", "P", "P", "P", "P", "P", "P", "P", "P", "In", "In", "In", "In", "Al", "Al", "Al", "Al", "P", "P", "P", "P", "Al", "Al", "Ta", "Ta", "Al", "Ta", "Ta", "Al", "Ta", "Ta", "Al", "Al", "Al", "Al", "Al", "Al", "Al", "Al", "Al", "Al", "Al", "Al", "Al", "Al", "Ta", "Ta", "Ta", "Ta", "Ta", "Ta", "Al", "Al", "Al", "Al", "Al", "Al", "Al", "Al", "Al", "Al", "Al", "Al", "Al", "Al", "Al", "Al", "Al", "Al", "Ta", "Ta", "Ta", "Ta", "Ta", "Ta", "Al", "Al", "Al", "Al", "Al", "Al"], "cartesian_positions_angstrom": [[1.178, 9.188, -18.251], [5.189, 9.188, -18.251], [3.156, 7.257, -18.226], [7.168, 7.257, -18.226], [7.215, 11.066, -18.202], [3.204, 11.066, -18.202], [1.153, 5.314, -18.191], [5.165, 5.314, -18.191], [1.196, 1.594, -18.202], [5.207, 1.594, -18.202], [3.179, 3.466, -18.132], [7.191, 3.466, -18.132], [5.145, 7.322, -16.262], [1.134, 7.322, -16.262], [7.194, 9.119, -16.109], [3.182, 9.119, -16.109], [5.244, 10.951, -16.098], [1.232, 10.951, -16.097], [3.067, 5.453, -16.065], [7.079, 5.453, -16.065], [3.27, 1.546, -16.046], [7.282, 1.546, -16.046], [5.178, 3.504, -15.83], [1.166, 3.504, -15.83], [3.111, 7.362, -14.242], [7.123, 7.362, -14.242], [1.386, 1.438, -14.236], [5.397, 1.438, -14.236], [7.361, 10.914, -14.09], [3.349, 10.914, -14.09], [4.873, 5.587, -13.984], [0.861, 5.587, -13.984], [1.914, 8.423, -12.128], [5.926, 8.423, -12.128], [2.096, 2.838, -12.123], [6.108, 2.838, -12.123], [7.923, 10.042, -11.973], [3.911, 10.042, -11.973], [4.147, 4.423, -12.017], [0.135, 4.423, -12.016], [2.041, 1.293, -10.084], [6.053, 1.293, -10.084], [6.023, 6.958, -10.042], [2.011, 6.958, -10.042], [0.022, 11.377, -10.024], [4.034, 11.377, -10.024], [0.021, 5.669, -9.999], [4.033, 5.669, -9.999], [2.002, 2.827, -8.049], [6.013, 2.827, -8.049], [2.024, 8.534, -8.044], [6.036, 8.534, -8.044], [0.02, 10.088, -8.017], [4.032, 10.088, -8.017], [4.005, 4.375, -8.005], [8.017, 4.375, -8.005], [0.0, 0.0, -6.018], [6.018, 6.986, -6.018], [0.0, 5.692, -6.018], [6.018, 1.294, -6.018], [4.012, 0.0, -6.018], [2.006, 6.986, -6.018], [4.012, 5.692, -6.018], [2.006, 1.294, -6.018], [6.018, 8.538, -4.012], [6.018, 2.846, -4.012], [2.006, 8.538, -4.012], [2.006, 2.846, -4.012], [0.0, 10.09, -4.012], [0.0, 4.398, -4.012], [4.012, 10.09, -4.012], [4.012, 4.398, -4.012], [0.0, 0.0, -2.006], [6.018, 6.986, -2.006], [0.0, 5.692, -2.006], [6.018, 1.294, -2.006], [4.012, 0.0, -2.006], [2.006, 6.986, -2.006], [4.012, 5.692, -2.006], [2.006, 1.294, -2.006], [6.018, 8.538, 0.0], [6.018, 2.846, 0.0], [2.006, 8.538, 0.0], [2.006, 2.846, 0.0], [0.0, 10.09, 0.0], [0.0, 4.398, 0.0], [4.012, 10.09, 0.0], [4.012, 4.398, 0.0], [0.0, 0.0, 2.006], [6.018, 6.986, 2.006], [0.0, 5.692, 2.006], [6.018, 1.294, 2.006], [4.012, 0.0, 2.006], [2.006, 6.986, 2.006], [4.012, 5.692, 2.006], [2.006, 1.294, 2.006], [6.018, 8.538, 4.012], [6.018, 2.846, 4.012], [2.006, 8.538, 4.012], [2.006, 2.846, 4.012], [0.0, 10.09, 4.012], [0.0, 4.398, 4.012], [4.012, 10.09, 4.012], [4.012, 4.398, 4.012], [0.0, 0.0, 6.018], [6.018, 6.986, 6.018], [0.0, 5.692, 6.018], [6.018, 1.294, 6.018], [4.012, 0.0, 6.018], [2.006, 6.986, 6.018], [4.012, 5.692, 6.018], [2.006, 1.294, 6.018], [8.011, 4.371, 8.005], [3.999, 4.371, 8.005], [4.025, 10.085, 8.017], [0.014, 10.085, 8.017], [2.017, 8.531, 8.045], [6.029, 8.531, 8.045], [1.995, 2.823, 8.051], [6.006, 2.823, 8.051], [0.009, 5.663, 10.001], [4.021, 5.663, 10.001], [0.01, 11.37, 10.027], [4.022, 11.37, 10.027], [6.01, 6.953, 10.043], [1.999, 6.952, 10.043], [2.03, 1.287, 10.086], [6.041, 1.287, 10.086], [0.118, 4.414, 12.019], [4.13, 4.414, 12.019], [7.906, 10.031, 11.975], [3.894, 10.031, 11.975], [2.078, 2.828, 12.128], [6.09, 2.828, 12.128], [1.897, 8.412, 12.131], [5.909, 8.412, 12.131], [0.843, 5.575, 13.989], [4.855, 5.575, 13.989], [7.338, 10.897, 14.094], [3.326, 10.897, 14.094], [1.367, 1.419, 14.237], [5.378, 1.419, 14.237], [3.087, 7.344, 14.247], [7.099, 7.344, 14.247], [5.155, 3.484, 15.835], [1.144, 3.485, 15.835], [7.258, 1.528, 16.052], [3.246, 1.528, 16.053], [5.221, 10.932, 16.104], [3.046, 5.434, 16.07], [7.058, 5.434, 16.07], [1.209, 10.932, 16.104], [7.17, 9.101, 16.115], [3.158, 9.101, 16.115], [1.111, 7.304, 16.273], [5.122, 7.304, 16.273], [7.168, 3.446, 18.138], [3.156, 3.446, 18.138], [5.184, 1.574, 18.208], [1.172, 1.574, 18.208], [1.131, 5.293, 18.198], [5.143, 5.293, 18.198], [3.18, 11.046, 18.208], [7.192, 11.046, 18.208], [7.145, 7.238, 18.233], [3.133, 7.238, 18.233], [5.166, 9.168, 18.258], [1.154, 9.168, 18.258], [5.163, 7.235, 20.315], [5.171, 3.44, 20.313], [5.174, 11.047, 20.328], [1.151, 7.235, 20.315], [1.159, 3.44, 20.313], [1.162, 11.047, 20.328], [7.171, 5.329, 20.318], [7.18, 1.559, 20.32], [7.174, 9.144, 20.351], [3.16, 5.329, 20.318], [3.168, 1.559, 20.32], [3.162, 9.144, 20.351], [5.172, 5.347, 22.425], [5.169, 1.546, 22.43], [5.171, 9.134, 22.438], [1.16, 5.347, 22.425], [1.157, 1.546, 22.43], [1.159, 9.134, 22.438], [7.175, 7.238, 22.455], [7.177, 3.442, 22.447], [7.177, 11.039, 22.46], [3.163, 7.238, 22.455], [3.165, 3.442, 22.447], [3.165, 11.039, 22.46], [3.167, 9.131, 24.57], [3.17, 5.354, 24.556], [3.159, 1.542, 24.568], [7.178, 9.131, 24.57], [7.182, 5.354, 24.556], [7.171, 1.542, 24.568], [5.175, 7.25, 24.566], [5.17, 3.45, 24.535], [5.167, 11.019, 24.568], [1.163, 7.25, 24.566], [1.158, 3.45, 24.535], [1.155, 11.019, 24.568]]}}, {"contact_face": "(001)", "contact_strains_percent": [4.9, -1.4], "area_angstrom2": 91.3, "formula": "Al86In29P55Ta25", "electron_barrier_eV": 0.87, "hole_barrier_eV": 1.37, "interface_energy_J_per_m2": 1.41, "rough_electron_barriers_at_the_semiconductors_upper_and_lower_faces_from_the_field_in_its_middle_eV": [0.94, 0.79], "k_mesh": [6, 2, 1], "largest_force_eV_per_angstrom": 0.102, "relaxation_settled": true, "thickest_mixed_layer_angstrom": 1.1, "contact_atoms": 83, "contact_atoms_over_3.6_angstrom_from_the_semiconductors": 58, "structure_from_the_learned_potential": {"lattice_angstrom": [[0.0, 5.692, 0.0], [-16.047, 0.0, 0.0], [1.542, 2.472, 43.037]], "species": ["Al", "Al", "Al", "Al", "Al", "Al", "Al", "Al", "Al", "Al", "Al", "Al", "Al", "Ta", "Ta", "Al", "Ta", "Ta", "Al", "Al", "Ta", "Ta", "In", "In", "P", "P", "P", "P", "In", "In", "Ta", "P", "P", "Al", "Al", "P", "Al", "P", "Al", "In", "In", "In", "In", "P", "P", "P", "P", "Al", "P", "Al", "P", "Al", "P", "Al", "P", "In", "In", "In", "In", "P", "P", "P", "P", "Al", "P", "Al", "P", "Al", "P", "Al", "P", "In", "In", "In", "In", "P", "P", "P", "P", "Al", "P", "Al", "P", "Al", "P", "Al", "P", "In", "In", "In", "In", "P", "P", "P", "P", "Al", "P", "Al", "P", "Al", "P", "Al", "P", "P", "P", "P", "P", "In", "In", "In", "In", "Al", "P", "Al", "Al", "Al", "P", "P", "P", "In", "P", "P", "In", "P", "P", "In", "In", "In", "Al", "Al", "Al", "Al", "P", "P", "P", "Al", "Al", "Al", "Ta", "Ta", "Al", "Ta", "Ta", "Al", "Ta", "Ta", "Al", "Al", "Al", "Al", "Al", "Al", "Al", "Al", "Al", "Al", "Al", "Al", "Al", "Ta", "Ta", "Ta", "Ta", "Ta", "Ta", "Al", "Al", "Al", "Al", "Al", "Al", "Al", "Al", "Al", "Al", "Al", "Al", "Al", "Al", "Al", "Al", "Al", "Al", "Ta", "Ta", "Ta", "Ta", "Ta", "Ta", "Al", "Al", "Al", "Al", "Al", "Al"], "cartesian_positions_angstrom": [[-4.656, 5.097, -16.33], [-2.026, 2.275, -16.306], [-7.362, 5.136, -16.3], [-4.672, 2.326, -16.294], [-10.019, 5.137, -16.261], [-7.365, 2.37, -16.27], [-2.006, 5.13, -16.276], [-10.008, 2.271, -16.238], [-12.724, 5.194, -16.217], [-15.379, 5.229, -16.216], [-12.721, 2.32, -16.19], [-15.384, 2.338, -16.189], [-11.355, 3.668, -14.202], [-3.372, 3.697, -14.217], [-0.772, 0.826, -14.199], [-0.699, 3.675, -14.163], [-8.65, 3.788, -14.142], [-11.303, 0.774, -14.11], [-3.571, 0.825, -14.086], [-8.448, 0.916, -14.028], [-14.048, 4.076, -14.008], [-5.972, 4.947, -13.891], [-14.055, 1.448, -12.966], [-5.997, 2.132, -13.004], [-15.842, 5.082, -12.387], [-12.423, 4.836, -12.268], [-4.171, 4.848, -12.196], [-7.642, 5.016, -12.167], [-2.118, 2.371, -12.067], [-10.158, 2.463, -11.982], [-10.029, 5.266, -11.979], [-14.056, 1.398, -10.198], [-5.984, 1.52, -10.204], [-15.976, 5.71, -10.046], [-4.078, 5.791, -10.017], [-1.982, 1.251, -9.879], [-12.242, 5.649, -9.929], [-10.042, 1.039, -9.867], [-7.818, 5.762, -9.895], [-14.09, 2.784, -8.069], [-5.956, 2.816, -8.047], [-10.018, 2.89, -7.998], [-2.006, 2.918, -7.975], [-16.02, 4.411, -8.046], [-4.027, 4.439, -8.041], [-7.958, 4.363, -7.992], [-12.088, 4.329, -7.989], [-12.035, 0.0, -6.018], [-14.041, 1.294, -6.018], [-8.024, 0.0, -6.018], [-10.03, 1.294, -6.018], [-4.012, 0.0, -6.018], [-6.018, 1.294, -6.018], [-16.047, 0.0, -6.018], [-2.006, 1.294, -6.018], [-14.041, 2.846, -4.012], [-10.03, 2.846, -4.012], [-6.018, 2.846, -4.012], [-2.006, 2.846, -4.012], [-12.035, 4.398, -4.012], [-8.024, 4.398, -4.012], [-4.012, 4.398, -4.012], [-16.047, 4.398, -4.012], [-12.035, 0.0, -2.006], [-14.041, 1.294, -2.006], [-8.024, 0.0, -2.006], [-10.03, 1.294, -2.006], [-4.012, 0.0, -2.006], [-6.018, 1.294, -2.006], [-16.047, 0.0, -2.006], [-2.006, 1.294, -2.006], [-14.041, 2.846, 0.0], [-10.03, 2.846, 0.0], [-6.018, 2.846, 0.0], [-2.006, 2.846, 0.0], [-12.035, 4.398, 0.0], [-8.024, 4.398, 0.0], [-4.012, 4.398, 0.0], [-16.047, 4.398, 0.0], [-12.035, 0.0, 2.006], [-14.041, 1.294, 2.006], [-8.024, 0.0, 2.006], [-10.03, 1.294, 2.006], [-4.012, 0.0, 2.006], [-6.018, 1.294, 2.006], [-16.047, 0.0, 2.006], [-2.006, 1.294, 2.006], [-14.041, 2.846, 4.012], [-10.03, 2.846, 4.012], [-6.018, 2.846, 4.012], [-2.006, 2.846, 4.012], [-12.035, 4.398, 4.012], [-8.024, 4.398, 4.012], [-4.012, 4.398, 4.012], [-16.047, 4.398, 4.012], [-12.035, 0.0, 6.018], [-14.041, 1.294, 6.018], [-8.024, 0.0, 6.018], [-10.03, 1.294, 6.018], [-4.012, 0.0, 6.018], [-6.018, 1.294, 6.018], [-16.047, 0.0, 6.018], [-2.006, 1.294, 6.018], [-4.026, 4.376, 8.017], [-8.003, 4.405, 8.029], [-16.041, 4.393, 8.026], [-12.065, 4.404, 8.034], [-10.034, 2.892, 7.976], [-2.002, 2.848, 8.018], [-6.026, 2.82, 8.042], [-14.056, 2.822, 8.047], [-12.072, 5.757, 10.004], [-10.024, 1.274, 9.925], [-4.029, 5.674, 10.004], [-8.006, 5.714, 10.023], [-16.041, 5.641, 10.052], [-2.007, 1.209, 9.98], [-6.002, 1.312, 10.106], [-14.083, 1.32, 10.113], [-10.08, 2.892, 11.818], [-12.054, 4.512, 11.994], [-8.036, 4.387, 11.995], [-2.116, 2.732, 11.95], [-3.989, 4.437, 12.016], [-0.081, 4.291, 12.027], [-5.996, 2.855, 12.153], [-14.014, 2.863, 12.164], [-10.978, 1.74, 14.118], [-3.158, 5.052, 14.165], [-0.45, 5.043, 14.244], [-11.341, 4.622, 14.289], [-8.47, 4.663, 14.31], [-2.634, 1.758, 14.338], [-13.794, 1.864, 14.553], [-5.975, 2.035, 14.577], [-15.176, 3.398, 16.017], [-4.53, 3.569, 16.044], [-7.174, 0.498, 16.113], [-1.856, 3.455, 16.14], [-4.448, 0.728, 16.161], [-9.817, 3.19, 16.255], [-9.859, 0.327, 16.291], [-15.119, 0.538, 16.276], [-12.51, 0.373, 16.293], [-7.174, 3.34, 16.298], [-12.503, 3.25, 16.324], [-1.722, 0.622, 16.296], [-5.816, 4.818, 18.312], [-3.147, 2.029, 18.302], [-0.441, 1.99, 18.316], [-8.479, 1.863, 18.356], [-3.142, 4.844, 18.318], [-5.815, 1.966, 18.338], [-13.851, 4.734, 18.366], [-0.454, 4.795, 18.347], [-11.164, 1.856, 18.39], [-8.495, 4.736, 18.389], [-13.837, 1.916, 18.386], [-11.163, 4.698, 18.406], [-12.502, 0.486, 20.495], [-9.824, 3.322, 20.496], [-1.801, 0.531, 20.431], [-15.178, 3.353, 20.471], [-7.149, 0.501, 20.467], [-4.476, 3.374, 20.443], [-9.826, 0.481, 20.491], [-7.15, 3.345, 20.455], [-15.176, 0.511, 20.456], [-12.502, 3.331, 20.488], [-4.476, 0.532, 20.423], [-1.803, 3.374, 20.437], [-11.163, 1.922, 22.598], [-8.486, 4.767, 22.58], [-0.466, 1.934, 22.555], [-13.835, 4.784, 22.584], [-5.812, 1.924, 22.557], [-3.139, 4.779, 22.537], [-11.163, 4.772, 22.598], [-8.486, 1.921, 22.583], [-0.466, 4.782, 22.552], [-13.834, 1.925, 22.586], [-5.811, 4.77, 22.551], [-3.139, 1.93, 22.541], [-15.167, 0.509, 24.664], [-12.501, 3.38, 24.708], [-4.48, 0.471, 24.636], [-1.811, 3.336, 24.647], [-9.833, 0.5, 24.696], [-7.145, 3.344, 24.678], [-12.502, 0.528, 24.745], [-9.827, 3.352, 24.71], [-1.799, 0.488, 24.666], [-15.175, 3.358, 24.683], [-7.157, 0.492, 24.693], [-4.478, 3.338, 24.68]]}, "structure_relaxed_in_r2scan": {"lattice_angstrom": [[0.0, 5.692, 0.0], [-16.047, 0.0, 0.0], [1.547, 2.478, 43.058]], "species": ["Al", "Al", "Al", "Al", "Al", "Al", "Al", "Al", "Al", "Al", "Al", "Al", "Al", "Ta", "Ta", "Al", "Ta", "Ta", "Al", "Al", "Ta", "Ta", "In", "In", "P", "P", "P", "P", "In", "In", "Ta", "P", "P", "Al", "Al", "P", "Al", "P", "Al", "In", "In", "In", "In", "P", "P", "P", "P", "Al", "P", "Al", "P", "Al", "P", "Al", "P", "In", "In", "In", "In", "P", "P", "P", "P", "Al", "P", "Al", "P", "Al", "P", "Al", "P", "In", "In", "In", "In", "P", "P", "P", "P", "Al", "P", "Al", "P", "Al", "P", "Al", "P", "In", "In", "In", "In", "P", "P", "P", "P", "Al", "P", "Al", "P", "Al", "P", "Al", "P", "P", "P", "P", "P", "In", "In", "In", "In", "Al", "P", "Al", "Al", "Al", "P", "P", "P", "In", "P", "P", "In", "P", "P", "In", "In", "In", "Al", "Al", "Al", "Al", "P", "P", "P", "Al", "Al", "Al", "Ta", "Ta", "Al", "Ta", "Ta", "Al", "Ta", "Ta", "Al", "Al", "Al", "Al", "Al", "Al", "Al", "Al", "Al", "Al", "Al", "Al", "Al", "Ta", "Ta", "Ta", "Ta", "Ta", "Ta", "Al", "Al", "Al", "Al", "Al", "Al", "Al", "Al", "Al", "Al", "Al", "Al", "Al", "Al", "Al", "Al", "Al", "Al", "Ta", "Ta", "Ta", "Ta", "Ta", "Ta", "Al", "Al", "Al", "Al", "Al", "Al"], "cartesian_positions_angstrom": [[-4.669, 5.099, -16.338], [-2.03, 2.25, -16.29], [-7.361, 5.129, -16.303], [-4.678, 2.332, -16.298], [-10.014, 5.117, -16.248], [-7.377, 2.361, -16.287], [-2.02, 5.118, -16.265], [-9.999, 2.241, -16.242], [-12.739, 5.165, -16.216], [-15.382, 5.213, -16.207], [-12.727, 2.29, -16.178], [-15.385, 2.29, -16.191], [-11.342, 3.614, -14.231], [-3.404, 3.666, -14.217], [-0.795, 0.783, -14.196], [-0.682, 3.634, -14.204], [-8.626, 3.751, -14.139], [-11.276, 0.722, -14.092], [-3.593, 0.841, -14.099], [-8.43, 0.928, -14.001], [-14.045, 4.072, -13.995], [-5.969, 4.936, -13.901], [-14.107, 1.443, -12.918], [-5.971, 2.134, -13.053], [-15.889, 5.019, -12.372], [-12.405, 4.779, -12.269], [-4.058, 4.938, -12.224], [-7.665, 5.089, -12.188], [-2.112, 2.414, -12.06], [-10.118, 2.46, -11.988], [-10.05, 5.261, -11.92], [-14.058, 1.394, -10.178], [-5.999, 1.527, -10.229], [-15.988, 5.727, -10.052], [-4.083, 5.809, -10.017], [-1.988, 1.27, -9.883], [-12.248, 5.646, -9.924], [-10.056, 1.052, -9.848], [-7.826, 5.756, -9.892], [-14.093, 2.802, -8.068], [-5.956, 2.81, -8.066], [-10.007, 2.892, -7.994], [-2.005, 2.918, -7.98], [-16.03, 4.42, -8.043], [-4.028, 4.439, -8.039], [-7.958, 4.366, -7.987], [-12.077, 4.33, -7.985], [-12.035, 0.0, -6.018], [-14.041, 1.294, -6.018], [-8.024, 0.0, -6.018], [-10.03, 1.294, -6.018], [-4.012, 0.0, -6.018], [-6.018, 1.294, -6.018], [-16.047, 0.0, -6.018], [-2.006, 1.294, -6.018], [-14.041, 2.846, -4.012], [-10.03, 2.846, -4.012], [-6.018, 2.846, -4.012], [-2.006, 2.846, -4.012], [-12.035, 4.398, -4.012], [-8.024, 4.398, -4.012], [-4.012, 4.398, -4.012], [-16.047, 4.398, -4.012], [-12.035, 0.0, -2.006], [-14.041, 1.294, -2.006], [-8.024, 0.0, -2.006], [-10.03, 1.294, -2.006], [-4.012, 0.0, -2.006], [-6.018, 1.294, -2.006], [-16.047, 0.0, -2.006], [-2.006, 1.294, -2.006], [-14.041, 2.846, 0.0], [-10.03, 2.846, 0.0], [-6.018, 2.846, 0.0], [-2.006, 2.846, 0.0], [-12.035, 4.398, 0.0], [-8.024, 4.398, 0.0], [-4.012, 4.398, 0.0], [-16.047, 4.398, 0.0], [-12.035, 0.0, 2.006], [-14.041, 1.294, 2.006], [-8.024, 0.0, 2.006], [-10.03, 1.294, 2.006], [-4.012, 0.0, 2.006], [-6.018, 1.294, 2.006], [-16.047, 0.0, 2.006], [-2.006, 1.294, 2.006], [-14.041, 2.846, 4.012], [-10.03, 2.846, 4.012], [-6.018, 2.846, 4.012], [-2.006, 2.846, 4.012], [-12.035, 4.398, 4.012], [-8.024, 4.398, 4.012], [-4.012, 4.398, 4.012], [-16.047, 4.398, 4.012], [-12.035, 0.0, 6.018], [-14.041, 1.294, 6.018], [-8.024, 0.0, 6.018], [-10.03, 1.294, 6.018], [-4.012, 0.0, 6.018], [-6.018, 1.294, 6.018], [-16.047, 0.0, 6.018], [-2.006, 1.294, 6.018], [-4.022, 4.381, 8.013], [-8.006, 4.404, 8.024], [-16.042, 4.397, 8.022], [-12.065, 4.399, 8.024], [-10.032, 2.885, 7.991], [-1.999, 2.851, 8.028], [-6.024, 2.827, 8.047], [-14.058, 2.825, 8.053], [-12.071, 5.744, 10.008], [-10.026, 1.26, 9.925], [-4.017, 5.688, 10.003], [-8.006, 5.708, 10.028], [-16.037, 5.653, 10.05], [-2.0, 1.229, 9.993], [-6.002, 1.31, 10.091], [-14.077, 1.324, 10.108], [-10.086, 2.897, 11.809], [-12.057, 4.508, 11.999], [-8.028, 4.379, 11.993], [-2.108, 2.774, 11.954], [-4.004, 4.448, 12.007], [-0.068, 4.311, 12.021], [-5.992, 2.853, 12.13], [-14.009, 2.869, 12.163], [-10.885, 1.725, 14.124], [-3.17, 5.072, 14.145], [-0.454, 5.104, 14.231], [-11.344, 4.623, 14.287], [-8.476, 4.678, 14.298], [-2.617, 1.756, 14.344], [-13.806, 1.858, 14.521], [-6.009, 2.025, 14.546], [-15.169, 3.4, 15.99], [-4.547, 3.593, 16.029], [-7.159, 0.478, 16.125], [-1.859, 3.458, 16.125], [-4.439, 0.747, 16.166], [-9.829, 3.19, 16.284], [-9.855, 0.309, 16.31], [-15.118, 0.532, 16.274], [-12.511, 0.357, 16.268], [-7.18, 3.329, 16.294], [-12.506, 3.234, 16.324], [-1.716, 0.621, 16.324], [-5.82, 4.814, 18.321], [-3.152, 2.023, 18.304], [-0.435, 1.982, 18.319], [-8.487, 1.858, 18.354], [-3.15, 4.818, 18.309], [-5.816, 1.977, 18.333], [-13.84, 4.738, 18.374], [-0.438, 4.768, 18.336], [-11.164, 1.856, 18.396], [-8.499, 4.727, 18.382], [-13.836, 1.913, 18.377], [-11.158, 4.701, 18.406], [-12.503, 0.495, 20.5], [-9.824, 3.32, 20.516], [-1.803, 0.511, 20.425], [-15.176, 3.349, 20.473], [-7.14, 0.505, 20.47], [-4.472, 3.371, 20.441], [-9.826, 0.479, 20.481], [-7.151, 3.35, 20.453], [-15.172, 0.502, 20.453], [-12.499, 3.34, 20.492], [-4.473, 0.524, 20.425], [-1.798, 3.358, 20.432], [-11.162, 1.916, 22.608], [-8.491, 4.763, 22.588], [-0.46, 1.924, 22.568], [-13.832, 4.782, 22.601], [-5.819, 1.922, 22.552], [-3.136, 4.775, 22.544], [-11.164, 4.768, 22.604], [-8.49, 1.912, 22.592], [-0.458, 4.785, 22.566], [-13.836, 1.923, 22.602], [-5.816, 4.772, 22.557], [-3.132, 1.93, 22.542], [-15.167, 0.499, 24.693], [-12.49, 3.384, 24.736], [-4.486, 0.475, 24.666], [-1.815, 3.341, 24.661], [-9.841, 0.486, 24.729], [-7.131, 3.337, 24.694], [-12.506, 0.523, 24.749], [-9.816, 3.338, 24.723], [-1.794, 0.491, 24.687], [-15.169, 3.347, 24.701], [-7.167, 0.487, 24.695], [-4.474, 3.332, 24.681]]}}], "run_times": ["structure search with the learned potential PET-MAD, 4 runs (92 to 204 atoms): 501 to 1,057 s each on 16 vCPUs (AMD EPYC).", "r²SCAN relaxation in our DFT code, 3 runs (92 to 204 atoms): 68 to 309 s each on 16 vCPUs (AMD EPYC, Intel Xeon).", "r²SCAN single point in our DFT code (92 atoms): 578 s on 16 vCPUs (Intel Xeon).", "r²SCAN single point in our DFT code, 2 runs (195 to 204 atoms): 131 to 175 s each on 16 vCPUs (AMD EPYC)."]}